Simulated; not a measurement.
{"formula": "YPt2CuSi2", "space_group": "P-3m1", "property": "orbital make-up of the electronic states", "method": {"name": "r²SCAN, with Löwdin's projections of the states", "program": "our DFT code", "known_error": "In our tests on 61 crystals, our DFT code and VASP agreed within 0.05 eV on a centre and 1 point on a share nine times in ten, but another choice of orbitals often changes a share by 10 to 60% of itself, and typically moves a centre by 0.1 eV, or by 0.3 for an early metal's d and 0.7 for a metal's p."}, "notes": ["Our DFT code projects the states on free atoms' orbitals, made orthogonal by Löwdin's method, and our own script averages over energy, so counts and shares are approximate.", "A shell's centre is the mean energy of the middle 80% of its filled states, over all its element's atoms, and its marks are the means around their 10% and 90% points. Its count includes its share of the bonds, so a formally empty shell has one too.", "Energies are from the Fermi level, and states are counted down to −12 eV, or −17 for Y 4d and Si 3p. A shell may have gaps between its marks, so its centre is a mean and needn't be a level. Weight in a distant band can pull a mark far out, and the centre too.", "Densities of states are of both spins, and are converged to about 5%, except beside narrow peaks and in dips. Those at the Fermi level are averaged over about 0.1 eV, so beside a steep edge they take in its tail.", "The rest of the states lies in shells that aren't named, such as most elements' outer s, or in no orbital, as between the atoms. Most metals' empty p shells aren't projected on, so their neighbours' counts and shares take in part of that weight.", "The d shell of Y is wide enough to take in part of the neighbours' states, so its weight in the filled states and at the Fermi level can be too high.", "These states are calculated without spin–orbit coupling, which would split Pt 5d."], "structure": {"cell": {"a": 4.152, "c": 6.656}, "sites": [["Y", "1a", 0, 0, 0], ["Pt", "2d", "1/3", "2/3", 0.3041], ["Cu", "1b", 0, 0, 0.5], ["Si", "2d", "1/3", "2/3", 0.6931]], "relaxed_in": "r²SCAN", "starting_structure": "a calculated one from the Alexandria database"}, "values": {"filled_shells": {"Y 4d": {"electrons_per_atom": 2.1, "centre_eV": -2.97, "lower_mark_eV": -7.5, "upper_mark_eV": -0.4}, "Pt 5d": {"electrons_per_atom": 9.0, "centre_eV": -4.54, "lower_mark_eV": -6.7, "upper_mark_eV": -2.4}, "Cu 3d": {"electrons_per_atom": 9.7, "centre_eV": -3.42, "lower_mark_eV": -5.2, "upper_mark_eV": -2.6}, "Si 3p": {"electrons_per_atom": 3.0, "centre_eV": -4.35, "lower_mark_eV": -7.4, "upper_mark_eV": -0.8}}, "states_at_the_fermi_level_per_eV_per_atom": 0.46, "mean_states_per_eV_per_atom_in_ranges_from_the_fermi_level": {"−1.5 to 0 eV": 0.37, "−0.3 to 0 eV": 0.41, "0 to 0.3 eV": 0.44, "0 to 1.5 eV": 0.37}, "shares_at_the_fermi_level_percent": {"Si 3p": 31, "Y 4d": 28, "Pt 5d": 23, "Cu 3d": 6, "the rest": 11}, "states_at_the_fermi_level_per_eV_per_atom_of_its_element": {"Y 4d": 0.78, "Pt 5d": 0.32, "Cu 3d": 0.17, "Si 3p": 0.42}}, "ground_state": {"method": "r²SCAN", "program": "our DFT code", "energy_above_hull_meV_per_atom": 81, "magnetic_order": "none"}, "notes_on_the_results": {"notes": ["Within 1.5 eV of the Fermi level the density of states, per eV and atom and averaged over about 0.1 eV, is highest (0.46) at +0.05 eV. Within 1.5 eV of the Fermi level it is lowest (0.27) at −1.35 eV."]}, "run_times": {"this_property": ["Our DFT code, r²SCAN single point with density of states (6 atoms, 600 k-points, 3,240-point k-mesh for the density of states): 16 s on 16 vCPUs (Intel Xeon)."]}}